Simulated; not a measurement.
{"formula": "LaAgZnF6", "space_group": "P4_2nm", "property": "spin–orbit splittings at the band edges", "method": {"name": "r²SCAN with spin–orbit coupling", "program": "dft", "known_error": "In our tests on 11 semiconductors with no atom heavier than tellurium, r²SCAN's split-off energies were typically 5% under the measured ones (in Carrier and Wei, arXiv:cond-mat/0403409), while its gaps are usually too narrow, and its spin splittings have had only one test against measurement (Sakano et al., arXiv:1205.3005)."}, "notes": ["The bands, and so the gap, were made self-consistent with spin–orbit coupling, with no atom moved.", "Coordinates of k are in the reciprocal axes of the conventional cell.", "The remaining notes are on the crystal's structure and ground state.", "r²SCAN puts Cu's and Ag's filled d levels too high, so such a compound's gap is typically 1 to 2 eV too narrow, and can close."], "structure": {"cell": {"a": 5.246, "c": 10.471}, "sites": [["Ag", "2a", 0, 0, 0], ["La", "2a", 0, 0, 0.3271], ["Zn", "2a", 0, 0, 0.6643], ["F", "4c", 0.1789, 0.1789, 0.5143], ["F", "4c", 0.188, 0.188, 0.806], ["F", "4c", 0.2288, 0.2288, 0.1738]], "relaxed_in": "r²SCAN", "starting_structure": "a calculated one from the Alexandria database"}, "values": {"r²SCAN_gap_without_the_coupling_eV": 3.13, "r²SCAN_gap_with_the_coupling_eV": 3.07, "valence_top_at": "near k = (0.25, 0.21, 0.5)", "conduction_bottom_at": "Γ", "valence_spin_splitting_meV": 2, "conduction_spin_splitting_meV": 0, "conduction_spin_splitting_coefficient_α_eV_Å": "under 0.05"}, "ground_state": {"method": "r²SCAN", "program": "dft", "energy_above_hull_meV_per_atom": 128, "magnetic_order": "none"}, "notes_on_the_results": {"notes": ["Without the coupling, neither edge is a threefold level that lies clear of the other bands, so no split-off energy is given.", "Spins at the valence edge: the band's two branches lie 1.7 meV apart. The edge is a valley away from the k-points at which time reversal makes them meet, so it has no linear coefficient.", "Spins at the conduction edge: the band's two branches lie within 1 meV of each other. Near Γ they have no splitting that is linear in k, or one with a coefficient under 0.05 eV Å."]}, "run_times": {"this_property": ["r²SCAN+SOC single point with band energies (18 atoms, 36 k-points, with a search for the band edges over many further k-points): 51 s on 16 vCPUs (AMD EPYC)."]}}